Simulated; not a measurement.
{"formula": "Bi12MnO20", "space_group": "C2", "property": "magnetic ground state among collinear orders", "method": {"name": "r²SCAN+U (U = 1.7 eV on Mn)", "program": "dft", "known_error": "On oxides and halides with a U in our tests, it told rightly whether a magnet has a net moment or is an antiferromagnet in 158 of 184, missed measured ordered moments by 0.3 μB on average, and gave an order to 10 of 11 that really have none. Its competing phases and elements may have used any of our builds. Put on one zero, their energies agreed within 0.13 meV per atom in nine of ten, but about one magnetic run in fifty ended in another state."}, "notes": ["The moments are spins alone, and a site's is that within a sphere whose radius is about 0.4 of its atom's shortest bond.", "The values with spin–orbit coupling rest on a further run, with no atom moved and the spins started along c. All the others leave it out.", "In our tests on oxides, the gap in r²SCAN with a U missed measured ones by 0.5 eV on average, and was about as often too wide as too narrow.", "With a U, an order of the d orbitals can distort a crystal far more than it really does."], "caution": "Some of these results are doubtful; see the notes after them.", "structure": {"cell": {"a": 14.441, "b": 10.194, "c": 10.191, "beta": 134.83}, "sites": [["Bi", "4c", 0.0167, 0, 0.3354], ["Bi", "4c", 0.019, 0.648, 0.7005], ["Bi", "4c", 0.1744, 0.3089, 0.8511], ["Bi", "4c", 0.1761, 0.1439, 0.1942], ["Bi", "4c", 0.1786, 0.5048, 0.1616], ["Bi", "4c", 0.1881, 0.343, 0.5124], ["Mn", "2a", 0, 0.8256, 0], ["O", "4c", 0.0092, 0.4593, 0.258], ["O", "4c", 0.014, 0.1892, 0.7645], ["O", "4c", 0.0999, 0.9261, 0.0028], ["O", "4c", 0.1093, 0.7437, 0.2239], ["O", "4c", 0.1312, 0.071, 0.6204], ["O", "4c", 0.1351, 0.5761, 0.6473], ["O", "4c", 0.1955, 0.6336, 0.002], ["O", "4c", 0.197, 0.0244, 0.3955], ["O", "4c", 0.2463, 0.3166, 0.3765], ["O", "4c", 0.2457, 0.3399, 0.1115]], "relaxed_in": "r²SCAN+U (U = 1.7 eV on Mn)", "starting_structure": "a measured one from the Crystallography Open Database"}, "values": {"magnetic_order": "ferromagnetic", "kind_of_order_is_decided_in_this_method": false, "net_moment_μB_per_formula_unit": 3.0, "magnetisation_T": 0.066, "site_moments_μB": {"Mn": 2.37}, "with_spin_orbit": {"sizes_of_spin_moments_μB": {"Mn": 2.37}, "net_spin_moment_μB_per_formula_unit": 2.99}, "without_it_on_the_same_k_points": {"sizes_of_spin_moments_μB": {"Mn": 2.37}, "net_spin_moment_μB_per_formula_unit": 3.0}, "list_of_orders": [{"order": "spins opposed in all of the Mn–Mn pairs at 8.84 Å", "energy_meV_per_magnetic_atom": -0.2}, {"order": "spins opposed in half of the Mn–Mn pairs at 8.84 Å", "energy_meV_per_magnetic_atom": -0.2}, {"order": "parallel spins", "energy_meV_per_magnetic_atom": 0}, {"order": "no moments", "energy_meV_per_magnetic_atom": 1746}]}, "ground_state": {"method": "r²SCAN+U", "program": "dft", "energy_above_hull_meV_per_atom": 23}, "notes_on_the_results": {"notes": ["By their coarse meshes of k-points, the list's energies can be several meV off.", "An atom of Mn has a shortest bond of 1.75 Å, against 1.91 in the starting structure. So it may have ended in a lower spin state than the real crystal's, and then the structure, moments and gap aren't the real one's.", "The crystal's relaxation began in space group I23 with 33 atoms in the primitive cell, and didn't keep that symmetry.", "The magnetic order is undecided, since the lowest states are too close to rank with confidence. One of them has opposed spins and no net moment, and the values are for another. The spins lie 8.8 Å or more apart and hardly couple, so they would be paramagnetic at all but the lowest temperatures.", "No state is clearly lower than this one, of those found from six collinear starts. The list's distances and energies, per Mn, are from rougher runs with fewer k-points, on the structure relaxed from parallel spins. With the full k-points, and relaxed only where that promised a gain, the best other state lies 0.2 meV per Mn lower. That is so slight that parallel spins are shown by convention. The gap depends on the order: in r²SCAN+U and on the same k-points, another state, with opposed spins and no net moment, has a gap that is 0.06 eV wider. In the list, the state at +1746 is a metal.", "The electrons with a U may settle in several states, and this is the lowest that a search found in this cell. The orbitals with a U have less symmetry than the starting structure, and the atoms were free to follow. A run that starts from free atoms' orbitals, with high parallel spins, ends instead in a metal. That lies 8 meV per atom above the lowest state that a search of the orbitals finds, with both on a starting guess that a learned potential had relaxed and DFT hadn't."]}}